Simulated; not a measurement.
{"formula": "BiCu3S4", "space_group": "Pmn2_1", "property": "lattice thermal conductivity", "of": {"temperature_K": 300}, "method": {"name": "the phonons' Boltzmann equation with three-phonon, four-phonon and isotope scattering but none by electrons, and wave-like tunnelling between branches, on forces from r²SCAN", "program": "The DFT code, phono3py 4.13 and FourPhonon 1.3, with our own scripts for the force constants", "known_error": "In our test on six metals, against the lattice's part in published calculations that have the electrons' scattering, three came within 15% and three were about 2 to 4 times too high, and four carbides and nitrides that we checked for their high values were 4 to 9 times too high."}, "notes": ["The crystal is taken as perfectly ordered, and any mixing of its elements on one kind of site, as in a solid solution, would usually lower the conductivity, and greatly if their masses differ widely.", "The conductivity is a mean over directions, for the perfect lattice as it is at 0 K, whether or not that survives to this temperature.", "The force constants were fitted to the forces in 86 randomly displaced supercells, without the long-range forces of Born charges, which need a gap.", "In r²SCAN the crystal has no gap, or one of under 0.1 eV. Heat that electrons carry, which is most of a good metal's, is left out, and so is their scattering of phonons. In our test, InAs, InSb and black phosphorus, whose calculated gaps are under 0.1 eV, came within 13% of their measured conductivities. Cu, TiC and θ-TaN came within 15% of the lattice's part in published calculations that have that scattering, but W was 4 times as high. Al was about 2 to 3.5 times as high as published even without it. TiN, HfN, TaC and NbC, which were checked for their high values, were 4 to 9 times as high as published lattice parts.", "The strongest bonds set the cubic forces' share, which says little of a loosely held atom.", "The carriers' medians are weighted by the heat that each mode carries, and that of the free path needn't be the product of the other two. These medians follow whichever modes still carry the heat, so more scattering can raise them.", "Branches are counted from the lowest at each wavevector.", "The phonons' mesh has 441 wavevectors, and a listed mode's share of the heat is that of all its equivalent wavevectors together. The modes nearest Γ also stand for the longer waves that the mesh misses, so their shares, and those of the lowest frequencies, depend on the mesh.", "Tunnelling between branches is in the conductivity, and is left out of the shares of the heat and of the medians.", "An element's sites are numbered in the order in which the structure lists them.", "The heat capacity and the diffusivity too are the vibrations' alone.", "The supercells' electrons are smeared by 0.2 eV, which weakens any anomaly that comes from the Fermi surface.", "Wavevectors q are in the reciprocal axes of the conventional cell.", "The vibrations are calculated without spin–orbit coupling, which can shift them with such heavy atoms."], "caution": "Some of these results are doubtful; see the notes after them.", "structure": {"cell": {"a": 7.644, "b": 6.555, "c": 6.437}, "sites": [["Bi", "2a", 0, 0.1666, 0], ["Cu", "2a", 0, 0.8214, 0.4973], ["Cu", "4b", 0.2491, 0.3328, 0.4927], ["S", "2a", 0, 0.1569, 0.4238], ["S", "2a", 0, 0.7917, 0.8474], ["S", "4b", 0.2228, 0.6477, 0.3432]], "relaxed_in": "r²SCAN", "starting_structure": "a calculated one from the Alexandria database"}, "values": {"conductivity_W_per_m_K": 1.1, "conductivity_by_axis_W_per_m_K": {"a": 1.3, "b": 0.94, "c": 1.2}, "isotopically_pure_conductivity_W_per_m_K": 1.1, "conductivity_in_100_nm_grains_W_per_m_K": 0.95, "conductivity_by_axis_within_one_100_nm_grain_W_per_m_K": {"a": 1.1, "b": 0.74, "c": 1.1}, "frequency_below_which_heat_is_carried_in_100_nm_grains_cm-1": {"50%": 44, "90%": 125}, "percent_of_heat_by_the_lowest_three_branches_in_100_nm_grains": 41, "lattice_thermal_diffusivity_mm2_per_s": 0.6, "isochoric_heat_capacity_MJ_per_m3_K": 1.91, "heat_carriers": {"median_free_path_nm": 6.3, "median_speed_km_per_s": 1.5, "median_lifetime_ps": 6.4, "percent_of_heat_capacity_that_carries_half_the_heat": 1.5}, "frequency_below_which_heat_is_carried_cm-1": {"50%": 36, "90%": 120}, "percent_of_heat_by_frequency_cm-1": {"0 to 20": 16, "20 to 40": 40, "40 to 60": 8, "60 to 80": 7, "80 to 100": 11, "100 to 120": 8, "120 to 140": 5, "over 140": 5}, "percent_of_heat_by_branch": {"1": 16, "2": 15, "3": 18, "4": 9, "5": 3, "6": 1, "7 to 48": 37}, "modes_that_carry_the_most_heat": [{"branch": 3, "at": "q = (1/7, 0, 0)", "equivalent_wavevectors": 2, "frequency_cm-1": 26, "speed_km_per_s": 3.9, "lifetime_ps": 34, "percent_of_heat": 5.6}, {"branch": 3, "at": "q = (0, 1/7, 0)", "equivalent_wavevectors": 2, "frequency_cm-1": 29, "speed_km_per_s": 3.6, "lifetime_ps": 32, "percent_of_heat": 5.5}, {"branch": 4, "at": "q = (0, 1/7, 1/9)", "equivalent_wavevectors": 4, "frequency_cm-1": 36, "speed_km_per_s": 3.3, "lifetime_ps": 15, "percent_of_heat": 3.2}, {"branch": 3, "at": "q = (1/7, 0, 1/9)", "equivalent_wavevectors": 4, "frequency_cm-1": 34, "speed_km_per_s": 3.6, "lifetime_ps": 9.9, "percent_of_heat": 2.3}, {"branch": 1, "at": "q = (1/7, 1/7, 1/9)", "equivalent_wavevectors": 8, "frequency_cm-1": 19, "speed_km_per_s": 1.6, "lifetime_ps": 23, "percent_of_heat": 2.0}, {"branch": 2, "at": "q = (1/7, 1/7, 0)", "equivalent_wavevectors": 4, "frequency_cm-1": 17, "speed_km_per_s": 1.7, "lifetime_ps": 32, "percent_of_heat": 1.9}, {"branch": 4, "at": "q = (1/7, 1/7, 1/9)", "equivalent_wavevectors": 8, "frequency_cm-1": 42, "speed_km_per_s": 2.5, "lifetime_ps": 8.3, "percent_of_heat": 1.8}, {"branch": 3, "at": "q = (0, 0, 1/9)", "equivalent_wavevectors": 2, "frequency_cm-1": 26, "speed_km_per_s": 4.3, "lifetime_ps": 9.4, "percent_of_heat": 1.7}], "heat_capacity_weighted_anharmonic_linewidth_percent_of_frequency": 4.1, "cubic_forces_at_classical_thermal_displacements_percent_of_harmonic": 26, "four_phonon_percent_of_heat_carrying_phonons_scattering": 14, "tunnelling_percent_of_conductivity": 16}, "ground_state": {"method": "r²SCAN", "program": "dft", "energy_above_hull_meV_per_atom": 39, "magnetic_order": "none"}, "notes_on_the_results": {"notes": ["The conductivity would be 17% higher without four-phonon scattering, and 1% lower in the relaxation-time approximation.", "Our own correction for the longest sound waves, which phono3py's mesh samples poorly, gives 12% of the conductivity.", "The grains' walls are taken to scatter every phonon. The conductivity in grains includes 0.18 W/(m K) of tunnelling, which was calculated again with the walls' scattering added to the modes' widths. The values by axis within one grain include tunnelling.", "Tunnelling isn't calculated again for the mean values without four-phonon scattering and with one isotope of each element, but is held at 0.18 W/(m K).", "By the fitted force constants, the lowest optical mode at Γ is 32 cm⁻¹, moving the atoms mostly along a, with 75% of its kinetic energy on Bi and 19% on S (18% on S3); and the lowest mode of the waves that double the cell, at q = (0, 1/2, 1/2), is 24 cm⁻¹, moving the atoms mostly along a, with 53% of its kinetic energy on Bi, 27% on S (17% on S3) and 20% on Cu (20% on Cu2). Under 40 cm⁻¹ the fit can be off by tens of cm⁻¹, and can hide a weak instability. A mode can be low because its atoms are heavy, so these shares needn't show which atom is held most loosely.", "At 300 K its phonons are strongly damped. Heat then also shifts their frequencies, which is left out, and can change the value by a third or more.", "A separate calculation of its harmonic spectrum, by frozen waves, found no imaginary mode at its own wavevectors."]}, "run_times": {"this_property": ["Drawing of randomly displaced supercells: 2 s on 4 vCPUs (AMD EPYC).", "r²SCAN single point, 90 runs: from 11 s (48 atoms, 18 k-points) to 2.3 min (80 atoms, 18 k-points) on 16 vCPUs, summing to 71 min.", "phono3py and FourPhonon, phonon Boltzmann transport with three-phonon scattering and randomly sampled four-phonon processes, after a fit of force constants to given forces (16 atoms, 441 three-phonon q-points): 2.9 min on 16 vCPUs (AMD EPYC).", "Together these used 20 vCPU-hours."]}}